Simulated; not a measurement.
{"material": "amorphous B₀.₈Si₀.₂O₁.₆ on monolayer MoS₂", "family": "amorphous insulators on monolayer channels", "design": {"channel": "MoS2", "host": "B", "guest": "Si", "share": 0.2, "nitrogen": 0}, "what": "one periodic stack of amorphous B₀.₈Si₀.₂O₁.₆ and monolayer MoS₂, with two interfaces", "formula": "Mo12B44H8O92S24Si11", "method": "A stack is periodic, with one perfect trigonal prismatic sheet of 12 formula units between the two faces of a film of the insulator. The film was melted and quenched alone by the learned potential PET-MAD, with every mass set to 25 u, and four hydrogens on each face, which extra anions balance (two H₂O in an oxide). Restraints kept it within 21 Å, the anions apart, and each hydrogen on an anion near its face. That potential, with D3's dispersion, laid the sheet on the film and set the stack's height. Then r²SCAN+rVV10 relaxed its atoms for up to about eight steps at Γ, and r²SCAN at one other k-point lined up the sheet and the film's middle by the potentials at their atoms. The insulator's edges are medians over 6 cells of the glass alone, which PET-MAD quenched and r²SCAN relaxed. They are from PBE0 with 1/ε∞ of exact exchange, in one snapshot of PET-MAD's zero-point and 300 K vibrations. The sheet is cut from the 2H crystal, as r²SCAN+rVV10 relaxes that. Its edges are the free sheet's in HSE06, each moved as spin–orbit coupling moves r²SCAN's. The code is our DFT code, but for the crystal, the spin–orbit shifts and the glass's ε∞, which are VASP's.", "check_against_measurements": {"summary": "This method failed its check, against 20 barriers for holes by photoemission on MoS₂ and WS₂ of one or more layers. A change of insulator was 1.31 eV off (root mean square), where 0.5 was allowed and predicting no change gives 1.28. The values were 1.0 eV off, and the worst, one each of TiO₂ and ZnO, 2.5 eV. Three changes of channel on silica were 0.95 eV off, against 0.57. Six conduction edges by internal photoemission were from 0.4 eV too low to 1.4 eV too high. These figures are from before hydrogen was tethered to the anions in the melt. The channel's gap, which the barrier for electrons subtracts, is unchecked, as are the density, the permittivity and the bonds.", "properties": {}}, "caveats": ["The barriers rest on the dipoles of the film's faces, which the potential and the assumed amount of hydrogen set, and the standard errors leave that out. The potential feels no long-range field, and nothing keeps a film unpolarised. So a stack's barriers are for the film's middle, between faces whose own can differ by 2 eV. An insulator that is grown on a sheet may meet it quite differently, and its screening of the sheet's gap isn't included.", "A stack has a gap if r²SCAN gives it over 0.3 eV at its one k-point. The others are averaged in, and the mean is unsound if they are the majority.", "By our own rule, a cell is partly crystallised if its cations' strongest Bragg peak is over half a perfect crystal's. Glassy ones have 0.15 to 0.4 of it, and some lie between.", "The hybrid's gaps of these glasses can miss those of real films by about 2 eV either way. Silica's is 9.9 eV against a measured 8.9 (Afanas'ev and Stesmans, 2000).", "The quick quench leaves defects in some films, such as molecules of water, or silicon with under four anions."], "this_stack": {"electron_barrier_ev": 3.821, "hole_barrier_ev": 4.474, "r2scan_gap_at_one_k_point_ev": 2.137}, "mean_of_all_stacks": {"electron_barrier_ev": 3.553, "hole_barrier_ev": 4.742, "percent_with_a_gap": 93.75}, "partly_crystallised": false, "strongest_bragg_peak_of_the_cations": 0.126, "closest_pair_across_without_hydrogen": {"atoms": "S–O", "angstrom": 3.07}, "hydrogens_on_no_anion": 0, "oxygens_with_two_or_more_hydrogens": 0, "silicons_with_under_four_anions": 0, "quench_ps": 14.1, "structure_from_learned_potential": {"lattice_angstrom": [[11.0, 0.0, 0.0], [-5.5, 9.526, 0.0], [0.0, 0.0, 28.233]], "sites_fractional": [["Mo", 0.1732, 0.6483, 0.0548], ["S", 0.84, 0.3157, 0.9996], ["S", 0.8403, 0.3146, 0.1095], ["Mo", 0.3397, 0.9816, 0.0544], ["S", 0.0066, 0.6482, 0.9996], ["S", 0.0071, 0.6495, 0.1098], ["Mo", 0.1733, 0.1483, 0.0547], ["S", 0.8382, 0.8144, 0.0002], ["S", 0.8409, 0.8168, 0.1101], ["Mo", 0.3395, 0.4813, 0.0556], ["S", 0.0063, 0.1488, 0.9996], ["S", 0.0066, 0.1499, 0.1095], ["Mo", 0.5058, 0.8141, 0.0555], ["S", 0.1743, 0.4823, 0.9999], ["S", 0.1723, 0.4822, 0.11], ["Mo", 0.5055, 0.3147, 0.0554], ["S", 0.1733, 0.982, 0.9991], ["S", 0.1747, 0.9816, 0.1091], ["Mo", 0.6723, 0.6482, 0.0558], ["S", 0.3404, 0.3161, 0.0], ["S", 0.3387, 0.314, 0.1104], ["Mo", 0.8394, 0.9823, 0.0549], ["S", 0.5062, 0.6469, 0.0013], ["S", 0.5057, 0.6482, 0.1111], ["Mo", 0.6725, 0.1484, 0.0546], ["S", 0.3399, 0.8142, 0.9997], ["S", 0.3389, 0.8155, 0.11], ["Mo", 0.8398, 0.4818, 0.0549], ["S", 0.5062, 0.1497, 0.0], ["S", 0.5056, 0.1477, 0.1099], ["Mo", 0.0071, 0.8155, 0.0546], ["S", 0.6722, 0.4821, 0.0005], ["S", 0.6727, 0.4816, 0.1103], ["Mo", 0.007, 0.3159, 0.0545], ["S", 0.6719, 0.9804, 0.0], ["S", 0.6731, 0.9829, 0.1102], ["O", 0.6074, 0.7186, 0.4539], ["B", 0.5302, 0.6538, 0.4928], ["O", 0.7557, 0.93, 0.8536], ["O", 0.4237, 0.8577, 0.4747], ["B", 0.3669, 0.8981, 0.4397], ["B", 0.3881, 0.2122, 0.7032], ["O", 0.4753, 0.2563, 0.4515], ["O", 0.4666, 0.7076, 0.5209], ["O", 0.8605, 0.3933, 0.4163], ["B", 0.4077, 0.1259, 0.2582], ["B", 0.1448, 0.8723, 0.4071], ["O", 0.245, 0.9301, 0.6169], ["B", 0.0215, 0.7633, 0.7306], ["O", 0.8965, 0.5731, 0.8044], ["O", 0.4213, 0.7152, 0.8123], ["B", 0.9216, 0.8521, 0.4404], ["O", 0.8839, 0.6606, 0.7308], ["B", 0.1649, 0.0709, 0.2384], ["O", 0.6299, 0.9021, 0.4029], ["O", 0.0831, 0.2543, 0.5688], ["B", 0.552, 0.9961, 0.655], ["Si", 0.6618, 0.3608, 0.2512], ["O", 0.8092, 0.55, 0.6356], ["O", 0.4703, 0.5277, 0.8156], ["B", 0.0541, 0.5474, 0.3071], ["O", 0.8313, 0.1407, 0.7959], ["O", 0.9901, 0.183, 0.324], ["O", 0.0016, 0.6056, 0.5108], ["Si", 0.5302, 0.0674, 0.8726], ["O", 0.1219, 0.7476, 0.7083], ["B", 0.4582, 0.2591, 0.4036], ["B", 0.6403, 0.3273, 0.7393], ["O", 0.0855, 0.8675, 0.543], ["Si", 0.584, 0.1776, 0.3316], ["O", 0.7048, 0.4537, 0.4518], ["O", 0.2419, 0.6885, 0.5233], ["O", 0.0717, 0.4451, 0.5356], ["B", 0.1218, 0.1976, 0.6043], ["O", 0.0045, 0.5312, 0.8702], ["B", 0.5263, 0.3102, 0.5601], ["B", 0.0715, 0.2784, 0.3571], ["O", 0.9709, 0.7963, 0.628], ["O", 0.1445, 0.5313, 0.7424], ["O", 0.2136, 0.3544, 0.3524], ["O", 0.0765, 0.6784, 0.2961], ["O", 0.4354, 0.4179, 0.3219], ["O", 0.2217, 0.1454, 0.8847], ["O", 0.684, 0.6261, 0.3472], ["Si", 0.4092, 0.7408, 0.8685], ["O", 0.7763, 0.3205, 0.637], ["B", 0.3297, 0.3427, 0.3537], ["B", 0.1677, 0.9883, 0.7738], ["B", 0.399, 0.4267, 0.5302], ["B", 0.9451, 0.0729, 0.6994], ["O", 0.9274, 0.754, 0.3281], ["Si", 0.1202, 0.6035, 0.6938], ["O", 0.9524, 0.1482, 0.2417], ["O", 0.4424, 0.0872, 0.2999], ["O", 0.506, 0.2413, 0.2334], ["B", 0.3843, 0.3926, 0.8301], ["O", 0.2784, 0.0774, 0.7918], ["B", 0.2788, 0.5787, 0.7229], ["B", 0.8712, 0.67, 0.6093], ["O", 0.1552, 0.8263, 0.3629], ["O", 0.8286, 0.9538, 0.7182], ["Si", 0.9571, 0.7234, 0.5214], ["O", 0.6655, 0.1346, 0.9077], ["O", 0.8792, 0.1096, 0.6641], ["B", 0.4248, 0.6062, 0.7907], ["B", 0.8199, 0.658, 0.3555], ["O", 0.2414, 0.3355, 0.826], ["B", 0.1462, 0.3777, 0.5446], ["O", 0.08, 0.0271, 0.1999], ["Si", 0.7373, 0.2152, 0.7988], ["B", 0.6868, 0.8383, 0.4287], ["O", 0.2774, 0.4299, 0.5259], ["O", 0.8078, 0.3433, 0.8369], ["O", 0.2346, 0.8797, 0.442], ["B", 0.564, 0.7479, 0.2439], ["O", 0.8528, 0.5942, 0.3903], ["O", 0.005, 0.3056, 0.393], ["O", 0.61, 0.0915, 0.6192], ["Si", 0.1017, 0.9208, 0.5974], ["O", 0.1393, 0.1328, 0.277], ["O", 0.4487, 0.8998, 0.8793], ["B", 0.9619, 0.4004, 0.3865], ["O", 0.541, 0.6598, 0.2782], ["B", 0.3261, 0.9923, 0.6556], ["B", 0.375, 0.75, 0.5067], ["O", 0.1302, 0.7783, 0.8766], ["B", 0.0545, 0.7558, 0.3297], ["O", 0.4212, 0.9558, 0.671], ["B", 0.5764, 0.9811, 0.3871], ["O", 0.0571, 0.886, 0.7539], ["Si", 0.1301, 0.1874, 0.8506], ["O", 0.8362, 0.6581, 0.5623], ["O", 0.6432, 0.0799, 0.3522], ["B", 0.3601, 0.1915, 0.8729], ["O", 0.4169, 0.1135, 0.8875], ["O", 0.5128, 0.5248, 0.5048], ["O", 0.021, 0.5024, 0.3527], ["O", 0.5106, 0.7025, 0.899], ["O", 0.0237, 0.0631, 0.8133], ["O", 0.1884, 0.2776, 0.6435], ["O", 0.7024, 0.2979, 0.2971], ["O", 0.8286, 0.8913, 0.4247], ["B", 0.0286, 0.1564, 0.2811], ["O", 0.6233, 0.9389, 0.6771], ["O", 0.3422, 0.2625, 0.3882], ["O", 0.6087, 0.3249, 0.5221], ["O", 0.387, 0.5768, 0.7444], ["O", 0.8904, 0.7591, 0.4766], ["O", 0.4417, 0.3212, 0.8518], ["O", 0.0456, 0.9083, 0.4164], ["O", 0.0946, 0.0621, 0.6016], ["O", 0.5554, 0.2704, 0.6023], ["O", 0.3046, 0.0882, 0.6793], ["O", 0.9935, 0.1878, 0.8751], ["O", 0.4126, 0.3313, 0.5576], ["B", 0.8187, 0.5614, 0.7648], ["O", 0.5813, 0.8298, 0.2119], ["B", 0.8579, 0.4602, 0.644], ["O", 0.2774, 0.6319, 0.6781], ["O", 0.5812, 0.1089, 0.8183], ["O", 0.5559, 0.2619, 0.3732], ["B", 0.1971, 0.2345, 0.6879], ["Si", 0.8879, 0.0723, 0.8344], ["B", 0.597, 0.3452, 0.4752], ["B", 0.9028, 0.484, 0.8369], ["B", 0.6481, 0.2304, 0.6183], ["O", 0.5215, 0.2483, 0.7145], ["B", 0.1077, 0.579, 0.5229], ["B", 0.7609, 0.9939, 0.6844], ["O", 0.9924, 0.506, 0.6599], ["O", 0.246, 0.6423, 0.8839], ["O", 0.7824, 0.4, 0.2121], ["B", 0.8031, 0.4781, 0.4189], ["O", 0.4503, 0.967, 0.4017], ["O", 0.0621, 0.4631, 0.2735], ["O", 0.6524, 0.4995, 0.2648], ["O", 0.2767, 0.0497, 0.2398], ["Si", 0.5786, 0.5487, 0.3037], ["O", 0.0808, 0.1364, 0.7122], ["O", 0.3263, 0.2914, 0.7102], ["O", 0.6828, 0.4585, 0.7559], ["B", 0.129, 0.6542, 0.8767], ["O", 0.7256, 0.2695, 0.7469], ["H", 0.7761, 0.4445, 0.1835], ["H", 0.0733, 0.5017, 0.2422], ["H", 0.0088, 0.0543, 0.2019], ["H", 0.8837, 0.1761, 0.2478], ["H", 0.749, 0.9047, 0.8865], ["H", 0.5374, 0.6429, 0.8823], ["H", 0.2213, 0.8595, 0.8824], ["H", 0.7394, 0.2282, 0.8998]]}, "structure_after_r2scan": {"lattice_angstrom": [[11.0, 0.0, 0.0], [-5.5, 9.526, 0.0], [0.0, 0.0, 28.233]], "sites_fractional": [["Mo", 0.1933, 0.6033, 0.0556], ["S", 0.859, 0.2697, 0.9998], ["S", 0.86, 0.2695, 0.1107], ["Mo", 0.3597, 0.9366, 0.0556], ["S", 0.0265, 0.6033, 0.0005], ["S", 0.0265, 0.6036, 0.1109], ["Mo", 0.1933, 0.1033, 0.0555], ["S", 0.8599, 0.7702, 0.0001], ["S", 0.8603, 0.7709, 0.111], ["Mo", 0.3599, 0.4367, 0.0557], ["S", 0.0268, 0.1031, 1.0], ["S", 0.0268, 0.1038, 0.1107], ["Mo", 0.5266, 0.7702, 0.0555], ["S", 0.1937, 0.437, 0.0001], ["S", 0.1927, 0.4363, 0.1108], ["Mo", 0.5261, 0.2699, 0.0561], ["S", 0.1934, 0.9369, 0.0], ["S", 0.1941, 0.9369, 0.1106], ["Mo", 0.6934, 0.6041, 0.0556], ["S", 0.3605, 0.2704, 0.0005], ["S", 0.3591, 0.2696, 0.1113], ["Mo", 0.86, 0.937, 0.0555], ["S", 0.5266, 0.6033, 0.0003], ["S", 0.5266, 0.6038, 0.111], ["Mo", 0.6928, 0.1031, 0.0555], ["S", 0.3595, 0.7702, 0.0003], ["S", 0.36, 0.77, 0.111], ["Mo", 0.8597, 0.4364, 0.0555], ["S", 0.5256, 0.1039, 0.0009], ["S", 0.5264, 0.1028, 0.1113], ["Mo", 0.0268, 0.7705, 0.0555], ["S", 0.6925, 0.4364, 0.0004], ["S", 0.6934, 0.4376, 0.1108], ["Mo", 0.0264, 0.2698, 0.0552], ["S", 0.693, 0.9365, 0.0001], ["S", 0.6933, 0.9368, 0.1108], ["O", 0.6567, 0.7808, 0.4604], ["B", 0.5616, 0.7158, 0.4953], ["O", 0.7659, 0.8995, 0.857], ["O", 0.3893, 0.8265, 0.4597], ["B", 0.3501, 0.8897, 0.427], ["B", 0.3758, 0.2074, 0.7115], ["O", 0.5022, 0.3247, 0.4574], ["O", 0.4984, 0.7758, 0.5208], ["O", 0.8758, 0.3861, 0.4161], ["B", 0.4272, 0.1425, 0.2568], ["B", 0.1397, 0.8674, 0.3875], ["O", 0.2296, 0.9554, 0.6151], ["B", 0.0058, 0.778, 0.7352], ["O", 0.8747, 0.5565, 0.8079], ["O", 0.3541, 0.693, 0.8093], ["B", 0.9422, 0.8839, 0.423], ["O", 0.8833, 0.6492, 0.7325], ["B", 0.1714, 0.0298, 0.2386], ["O", 0.6365, 0.9288, 0.4032], ["O", 0.1183, 0.3332, 0.5802], ["B", 0.5492, 0.0359, 0.6592], ["Si", 0.6752, 0.3812, 0.2509], ["O", 0.7832, 0.6083, 0.6227], ["O", 0.4364, 0.5295, 0.8058], ["B", 0.05, 0.5102, 0.3002], ["O", 0.8196, 0.1227, 0.8014], ["O", 0.9795, 0.1344, 0.3197], ["O", 0.0363, 0.6749, 0.5117], ["Si", 0.5027, 0.051, 0.8681], ["O", 0.1139, 0.7933, 0.7071], ["B", 0.4791, 0.3035, 0.4098], ["B", 0.633, 0.3124, 0.7412], ["O", 0.0965, 0.935, 0.5378], ["Si", 0.591, 0.2109, 0.3354], ["O", 0.752, 0.4638, 0.4628], ["O", 0.2714, 0.7445, 0.5338], ["O", 0.0895, 0.5062, 0.5409], ["B", 0.1485, 0.2579, 0.6113], ["O", 0.9536, 0.5151, 0.8804], ["B", 0.5261, 0.36, 0.5661], ["B", 0.0587, 0.2427, 0.3492], ["O", 0.9566, 0.8522, 0.6185], ["O", 0.0906, 0.5441, 0.7311], ["O", 0.2002, 0.3218, 0.3443], ["O", 0.0871, 0.6426, 0.2851], ["O", 0.4326, 0.4276, 0.3197], ["O", 0.2335, 0.1588, 0.8858], ["O", 0.6889, 0.5986, 0.3488], ["Si", 0.3534, 0.7326, 0.8648], ["O", 0.7528, 0.3926, 0.6515], ["B", 0.3308, 0.3464, 0.3521], ["B", 0.1033, 0.996, 0.7866], ["B", 0.4138, 0.4871, 0.5319], ["B", 0.9425, 0.1063, 0.7017], ["O", 0.9179, 0.6911, 0.3177], ["Si", 0.0959, 0.6464, 0.6861], ["O", 0.9283, 0.0581, 0.2403], ["O", 0.4475, 0.1278, 0.3042], ["O", 0.5329, 0.2469, 0.2304], ["B", 0.3662, 0.3975, 0.8238], ["O", 0.2365, 0.0621, 0.7919], ["B", 0.2274, 0.5846, 0.7163], ["B", 0.8618, 0.729, 0.5971], ["O", 0.1562, 0.8102, 0.3464], ["O", 0.8254, 0.9807, 0.7165], ["Si", 0.9821, 0.7871, 0.5138], ["O", 0.6291, 0.0643, 0.9021], ["O", 0.8797, 0.1528, 0.6686], ["B", 0.3688, 0.5939, 0.785], ["B", 0.8246, 0.6258, 0.3534], ["O", 0.2213, 0.333, 0.8259], ["B", 0.1689, 0.4441, 0.5506], ["O", 0.0721, 0.9367, 0.2085], ["Si", 0.7242, 0.1974, 0.8004], ["B", 0.7128, 0.8799, 0.4257], ["O", 0.2941, 0.4944, 0.5269], ["O", 0.783, 0.3228, 0.8391], ["O", 0.2202, 0.878, 0.4259], ["B", 0.6011, 0.7983, 0.2646], ["O", 0.866, 0.5905, 0.3938], ["O", 0.9908, 0.2768, 0.383], ["O", 0.6202, 0.1568, 0.634], ["Si", 0.1027, 0.9733, 0.5937], ["O", 0.1425, 0.1007, 0.2734], ["O", 0.3782, 0.8898, 0.87], ["B", 0.9602, 0.3813, 0.3811], ["O", 0.5627, 0.6854, 0.2892], ["B", 0.3115, 0.0081, 0.6545], ["B", 0.3839, 0.7821, 0.5053], ["O", 0.0771, 0.7616, 0.8887], ["B", 0.0544, 0.7169, 0.3168], ["O", 0.4087, 0.9697, 0.665], ["B", 0.5816, 0.003, 0.3843], ["O", 0.0074, 0.8773, 0.7631], ["Si", 0.1305, 0.1863, 0.8533], ["O", 0.8461, 0.7196, 0.5489], ["O", 0.6523, 0.1108, 0.3527], ["B", 0.371, 0.2132, 0.8699], ["O", 0.4446, 0.1522, 0.8851], ["O", 0.5306, 0.582, 0.507], ["O", 0.0132, 0.4837, 0.3471], ["O", 0.4781, 0.7274, 0.8941], ["O", 0.0269, 0.0506, 0.8145], ["O", 0.2064, 0.3157, 0.6543], ["O", 0.7085, 0.3359, 0.3023], ["O", 0.8468, 0.924, 0.4108], ["B", 0.0176, 0.0993, 0.2781], ["O", 0.6214, 0.9757, 0.679], ["O", 0.3602, 0.2973, 0.3924], ["O", 0.6191, 0.3767, 0.5314], ["O", 0.3211, 0.5608, 0.7396], ["O", 0.9349, 0.8157, 0.4637], ["O", 0.4361, 0.3366, 0.8443], ["O", 0.0425, 0.9097, 0.3896], ["O", 0.116, 0.1235, 0.6008], ["O", 0.5358, 0.3071, 0.6086], ["O", 0.2912, 0.0993, 0.6814], ["O", 0.9851, 0.1665, 0.8761], ["O", 0.419, 0.3897, 0.5605], ["B", 0.8109, 0.5491, 0.7658], ["O", 0.6338, 0.9052, 0.2421], ["B", 0.8369, 0.5307, 0.6407], ["O", 0.2486, 0.658, 0.6739], ["O", 0.5637, 0.0877, 0.8148], ["O", 0.5703, 0.2855, 0.3819], ["B", 0.2018, 0.2582, 0.6974], ["Si", 0.8775, 0.0495, 0.8369], ["B", 0.6244, 0.3896, 0.4833], ["B", 0.8689, 0.4651, 0.8421], ["B", 0.6352, 0.2865, 0.6305], ["O", 0.5045, 0.2267, 0.7225], ["B", 0.1331, 0.6425, 0.5285], ["B", 0.7595, 0.0312, 0.6858], ["O", 0.9802, 0.5863, 0.6452], ["O", 0.1985, 0.6296, 0.886], ["O", 0.8105, 0.4294, 0.2178], ["B", 0.8279, 0.4779, 0.4233], ["O", 0.4466, 0.9744, 0.394], ["O", 0.0493, 0.4106, 0.2718], ["O", 0.6411, 0.5082, 0.2591], ["O", 0.305, 0.0538, 0.2346], ["Si", 0.583, 0.5525, 0.3043], ["O", 0.075, 0.1643, 0.7181], ["O", 0.3241, 0.2941, 0.7221], ["O", 0.6776, 0.4471, 0.7535], ["B", 0.0781, 0.6391, 0.8851], ["O", 0.72, 0.2556, 0.7484], ["H", 0.8105, 0.4645, 0.1865], ["H", 0.0612, 0.4368, 0.2388], ["H", 0.9869, 0.9421, 0.2108], ["H", 0.8397, 0.0546, 0.246], ["H", 0.692, 0.8913, 0.8779], ["H", 0.5018, 0.657, 0.8857], ["H", 0.1701, 0.8431, 0.8892], ["H", 0.6979, 0.1565, 0.9131]]}, "definitions": "The barrier for holes is the channel's valence edge less the insulator's, and that for electrons is the insulator's conduction edge less the channel's. By our own rule, the glass's valence edge passes over one filled level for every 20 anions, which in oxides usually puts it 0.2 to 0.7 eV under the highest, and with nitrogen can put it further. Its conduction edge passes over up to as many empty levels that are spread over fewer than ten atoms.", "run_times": ["r²SCAN and HSE06 on the channel in our DFT code, 2 runs (3 to 12 atoms): 8 to 30 s each on 16 vCPUs (AMD EPYC, Intel Xeon).", "melt, quench and vibrations of the glass with PET-MAD, 6 runs (130 atoms): 3,027 to 3,882 s each on 4 vCPUs (AMD EPYC).", "r²SCAN relaxation of the glass in our DFT code, 6 runs (130 atoms): 197 to 810 s each on 16 vCPUs (AMD EPYC, Intel Xeon).", "levels of the glass in our DFT code, once with HSE06 and twice with dielectric-dependent PBE0, 6 runs (130 atoms): 247 to 446 s each on 16 vCPUs (AMD EPYC).", "melt and quench of the film with PET-MAD, 16 runs (155 atoms): 1,628 to 8,226 s each on 4 vCPUs (AMD EPYC, Intel Xeon).", "relaxation of the sheet on the film with PET-MAD and D3, 16 runs (191 atoms): 598 to 1,290 s each on 4 vCPUs (AMD EPYC).", "r²SCAN+rVV10 relaxation of the stack in our DFT code, 16 runs (191 atoms): 66 to 151 s each on 16 vCPUs (AMD EPYC, Intel Xeon)."]}